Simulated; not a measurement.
{"formula": "La3Pd4Ga4", "space_group": "Immm", "property": "optical response and colour of a metal", "method": {"name": "r²SCAN", "program": "dft", "known_error": "In our tests on 21 metals, its reflectance near 633 nm missed the measured one by 4 percentage points in the median, but by 19 to 28 in copper, TiN and AuAl₂, and in an earlier test by 38 in VN."}, "notes": ["The spectrum is that of independent particles, without local fields or spin–orbit coupling. The free electrons' damping isn't calculated, but taken as 0.1 eV. The transitions between bands are smeared by 0.1 eV, and their lifetimes, which would smooth peaks and dips, are left out.", "A reflectance is a flat surface's at normal incidence, and the colour is that of its mirror reflection in daylight. They and ε are means over polarisations. The film is free-standing and has that mean ε, and the sunlight is AM1.5G. The sphere is far smaller than the wavelength, and a value for a range is a mean over photon energy.", "r²SCAN misplaces the f levels of La, so the transitions from or to them are unreliable.", "The lowest plasmon is taken as the first energy at which ε₁ rises through zero with an ε₂ under 2, or under 5 if that zero is sharp. The strongest peak of energy loss can lie far higher. Over 8 eV ε₁ often grazes zero, so the plasmon can be many eV wide, and another zero could have counted. Its energy hasn't been tested against measurement."], "caution": "The crystal's structure or ground state is in some doubt; see the notes after the results.", "values": {"unscreened_plasma_energy_of_free_electrons_eV": 3.59, "least_unscreened_plasma_energy_over_polarisations_eV": 3.27, "polarisation_of_plasmon_and_onset": "along a", "lowest_plasmon_eV": 12.87, "interband_onset_eV": null, "reflectance_percent": {"450 nm": 51, "550 nm": 52, "633 nm": 54, "650 nm": 55}, "permittivity_at_633_nm": {"ε1": -2.5, "ε2": 17}, "interband_ε2": {"0.5 eV": 66, "0.75 eV": 42, "1 eV": 34, "1.25 eV": 32, "1.5 eV": 27, "2 eV": 17, "3 eV": 12, "5 eV": 6.9}, "plasmonic_quality_−ε1/ε2_at_633_nm": 0.14, "colour_CIELAB": {"L*": 78, "a*": -1, "b*": 1, "C*": 2}, "sunlight_absorbed_by_an_opaque_piece_percent": 41, "daylight_through_a_10_nm_film_percent": 25, "width_of_hyperbolic_range_eV": 0.0, "absorption_of_a_small_sphere_in_water_um2_per_um3": {"400 to 700 nm": 17, "700 to 1350 nm": 5.1}, "mean_interband_ε2_from_800_to_2500_nm": 38}, "structure": {"cell": {"a": 4.303, "b": 7.28, "c": 14.435}, "sites": [["La", "2a", 0, 0, 0], ["La", "4j", 0.5, 0, 0.3723], ["Pd", "4h", 0, 0.2041, 0.5], ["Pd", "4i", 0, 0, 0.2134], ["Ga", "8l", 0, 0.3087, 0.3261]], "relaxed_in": "r²SCAN", "starting_structure": "a guess, made by putting other elements into another crystal's structure, and relaxing or resizing it with learned potentials"}, "ground_state": {"method": "r²SCAN", "program": "dft", "energy_above_hull_meV_per_atom": 0, "magnetic_order": "none"}, "notes_on_the_results": {"notes": ["The free electrons' plasma energy is 3.59 eV (4.0 along a, 3.4 along b and 3.3 along c). The plasmon is given for light polarised along a, where the crystal conducts best. That polarisation's ε₁ first rises through zero at 2.84 eV, but with an ε₂ of 9.9 that is too damped to count as a plasmon. The lowest zero that is sharp, or has little loss, is the plasmon at 12.87 eV.", "For light polarised along a, the ε₂ of the transitions between bands is already over 1 at 0.3 eV, the lowest energy that is looked at, so no onset is given. A clear window, in which it stays under 1 just above the plasmon, is looked for only where the plasmon lies under 5 eV.", "At 633 nm, depending on the polarisation, it reflects 52% along a, 50% along b and 60% along c, a contrast of 10 points.", "The absorption of a small sphere of it in water has no strong, clear peak between 0.5 and 5 eV, but rises to 72 μm² per μm³ by 5 eV. The sphere's plasmon needs ε₁ near −3.5 and a small ε₂.", "From 2.82 eV to 3.47 eV, ε₁ is negative for one polarisation and positive for another, and that is the widest of several such stretches. But to count as hyperbolic it has to be larger in size than ε₂ in both, and no such range is 0.05 eV wide. Within that stretch it comes nearest at 3.14 eV, where ε is 3.2 + 11i along a, −1.5 + 13i along b and −3.5 + 12i along c.", "The remaining notes are on the crystal's structure and ground state.", "Learned potentials relaxed some other structures of this formula and put them higher, and DFT didn't calculate them, so one may still be lower."]}, "run_times": {"this_property": ["r²SCAN single point with independent-particle optics (11 atoms, 240 k-points, 60-point k-mesh for the optics, 201 bands, k·p interpolation between the k-points): 2.4 min on 4 vCPUs (AMD EPYC)."]}}